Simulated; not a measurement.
{"formula": "Li7VN4", "space_group": "P4_2/nmc", "property": "band gap under pressure", "method": {"name": "r²SCAN, from cells of slightly less and more volume with the shape and atoms relaxed, at 0 K", "program": "dft", "known_error": "In our tests of r²SCAN on nine mostly stiff crystals without moments, the gap's dE/d ln V was on average 1.0 eV from the measured one and its dE/dP 7 meV per GPa, though a soft crystal's error per GPa can be many times that."}, "notes": ["The remaining notes are on the crystal's structure and ground state.", "A real form can lie above another if it is made at high pressure or temperature. DFT can also misrank two forms, as r²SCAN puts rutile above anatase, and hcp Co above bcc.", "The gap in r²SCAN is typically 20 to 30% too narrow, by our tests."], "caution": "The crystal's structure or ground state is in some doubt; see the notes after the results.", "values": {"gap_slope_with_pressure_meV_per_GPa": 24.1, "gap_slope_with_log_volume_eV": -2.01, "least_direct_gap_slope_with_log_volume_eV": -2.01, "hydrostatic_bulk_modulus_GPa": 83.4}, "structure": {"origin_choice": 2, "cell": {"a": 6.708, "c": 4.841}, "sites": [["Li", "2a", 0.75, 0.25, 0.75], ["Li", "4d", 0.25, 0.25, 0.1696], ["Li", "8f", 0.0136, 0.9864, 0.25], ["V", "2b", 0.75, 0.25, 0.25], ["N", "8g", 0.25, 0.5251, 0.9623]], "relaxed_in": "r²SCAN", "starting_structure": "a measured one from the Crystallography Open Database"}, "ground_state": {"method": "r²SCAN", "program": "dft", "energy_above_hull_meV_per_atom": 8, "band_gap_eV": 2.62, "magnetic_order": "none"}, "notes_on_the_results": {"notes": ["With 2% less and more volume (steps of 0.02 in ln V), and the shape and atoms relaxed, the pressure changes by +1.74 and −1.59 GPa, which is a bulk modulus of 83.4 GPa. Each 1% of volume changes a by 0.33% and c by 0.35%.", "The r²SCAN gap changes by +40 meV when squeezed and by −40 meV when stretched, so dE/d ln V is −2.01 eV and dE/dP is 24.1 meV per GPa.", "The gap stays direct, so the least direct gap has nearly the same slope.", "The remaining notes are on the crystal's structure and ground state.", "The crystal lies 8 meV per atom above another structure of this formula, in space group Pa-3."]}, "run_times": {"this_property": ["r²SCAN relaxation in a fixed cell, 5 runs (24 atoms, 160 k-points): from 6 s (1 step) to 12 s (4 steps) on 16 vCPUs (AMD EPYC), summing to 50 s.", "r²SCAN single point with band energies, 3 runs (24 atoms, 48 k-points): from 13 s (bands at 36 k-points) to 13 s (bands at 31 k-points) on 4 vCPUs (AMD EPYC), summing to 39 s.", "Together these used 16 vCPU-minutes."]}}